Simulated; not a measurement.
{"formula": "Sr3CaNi2W2O12", "space_group": "P1", "property": "magnetic ground state among collinear orders", "method": {"name": "r²SCAN+U (U = 2.4 eV on Ni and 3 eV on W)", "program": "dft", "known_error": "On oxides and halides with a U in our tests, it told rightly whether a magnet has a net moment or is an antiferromagnet in 158 of 184, missed measured ordered moments by 0.3 μB on average, and gave an order to 10 of 11 that really have none. Its competing phases and elements may have used one too. Put on one zero, their energies agreed within 0.13 meV per atom in nine of ten, but about one magnetic run in fifty ended in another state."}, "notes": ["The moments are spins alone, and a site's is that within a sphere whose radius is about 0.4 of its atom's shortest bond.", "A label such as Ni1 counts that element's sites, in the structure's order.", "The values with spin–orbit coupling rest on a further run, with no atom moved and the spins started along c. All the others leave it out.", "In our tests on oxides of divalent Mn or Ni, the gap in r²SCAN with a U was mostly too narrow, by up to 1.8 eV."], "caution": "Some of these results are doubtful; see the notes after them.", "values": {"magnetic_order": "antiferromagnetic", "kind_of_order_is_decided_in_this_method": true, "net_moment_μB_per_formula_unit": 0.0, "site_moments_μB": {"Ni1": [1.71, -1.71], "Ni2": [1.71, -1.71], "O2": [0.03, -0.03], "O8": [0.03, -0.03], "O9": [0.03, -0.03]}, "with_spin_orbit": {"sizes_of_spin_moments_μB": {"Ni": 1.71}}, "without_it_on_the_same_k_points": {"sizes_of_spin_moments_μB": {"Ni": 1.71}}, "list_of_orders": [{"order": "the ground state's order (spins opposed in half of the Ni1–Ni2 pairs at 5.53 Å, half at 5.55 Å, half of the Ni1–Ni1 pairs at 5.56 Å and half of the Ni1–Ni2 pairs at 5.57 Å)", "energy_meV_per_magnetic_atom": -11.4}, {"order": "spins opposed in all of the Ni1–Ni2 pairs at 5.53 Å, none at 5.55 Å, half of the Ni1–Ni1 pairs at 5.56 Å and half of the Ni1–Ni2 pairs at 5.57 Å", "energy_meV_per_magnetic_atom": -11.2}, {"order": "spins opposed in none of the Ni1–Ni2 pairs at 5.53 Å, all at 5.55 Å, half of the Ni1–Ni1 pairs at 5.56 Å and half of the Ni1–Ni2 pairs at 5.57 Å", "energy_meV_per_magnetic_atom": -11.1}, {"order": "parallel spins", "energy_meV_per_magnetic_atom": 0}]}, "structure": {"cell": {"a": 5.553, "b": 5.56, "c": 7.855, "alpha": 90.08, "beta": 90.03, "gamma": 90}, "sites": [["Sr", "1a", 0, 0, 0], ["Sr", "1a", 0.009, 0.0439, 0.5013], ["Sr", "1a", 0.5072, 0.5047, 0.0009], ["Ca", "1a", 0.5015, 0.5581, 0.4992], ["Ni", "1a", 0.0055, 0.5227, 0.7491], ["Ni", "1a", 0.5053, 0.0252, 0.2519], ["W", "1a", 0.0039, 0.523, 0.2538], ["W", "1a", 0.5072, 0.0241, 0.748], ["O", "1a", 0.0574, 0.5174, 0.0118], ["O", "1a", 0.2194, 0.7913, 0.2767], ["O", "1a", 0.2373, 0.81, 0.7276], ["O", "1a", 0.2786, 0.3185, 0.2933], ["O", "1a", 0.3039, 0.2991, 0.7086], ["O", "1a", 0.4516, 0.0422, 0.9896], ["O", "1a", 0.5579, 0.9927, 0.5085], ["O", "1a", 0.7178, 0.7543, 0.7816], ["O", "1a", 0.7388, 0.7382, 0.2201], ["O", "1a", 0.7782, 0.233, 0.7716], ["O", "1a", 0.7967, 0.2511, 0.2277], ["O", "1a", 0.9328, 0.5263, 0.4924]], "relaxed_in": "r²SCAN+U (U = 2.4 eV on Ni and 3 eV on W)", "starting_structure": "a calculated one from the Materials Project"}, "ground_state": {"method": "r²SCAN+U", "program": "dft", "energy_above_hull_meV_per_atom": 10}, "notes_on_the_results": {"notes": ["By their coarse meshes of k-points, the list's energies can be several meV off.", "Spins are opposed in half of the Ni1–Ni2 pairs at 5.53 Å and in half at 5.55 Å. The spins form alternating (1 0 −1) layers, 4.5 Å apart.", "This is the lowest state found from 17 collinear starts. The list's distances and energies, per Ni, are from rougher runs with fewer k-points, on the structure relaxed from parallel spins. With the full k-points, and relaxed only where that promised a gain, this state lies 11.5 meV per Ni below parallel spins. Relaxing this order promised next to no gain, so its structure is the one to which the parallel start relaxed. The list leaves out further states, from −4.3 up."]}}